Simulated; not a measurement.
{"formula": "TcH3C2O2Cl2", "space_group": "P-1", "property": "relaxed structure and formation energy", "method": {"name": "r²SCAN+rVV10", "program": "dft", "known_error": "On molecular and organic crystals with hydrogen in our tests, none with a Hubbard U, it put 14 formation energies 0.1 eV per atom below their measured enthalpies, and made volumes 5% too small, on average. Its competing phases and elements may have used any of our builds. Put on one zero, their energies agreed within 0.13 meV per atom in nine of ten, but about one magnetic run in fifty ended in another state."}, "notes": ["DFT took every step of the relaxation. No distortion of lower symmetry was looked for, except any that an order of spins or orbitals brings, so the crystal may be unstable against one.", "The hull is built from a list of measured and predicted phases of these elements, in the same method. Most of those were relaxed by a learned potential and then loosely by DFT, which in a few left the potential's cell as it was.", "In our tests the cohesive energies of 22 transition metals missed by 0.4 eV per atom on average, and a compound carries its elements' errors in proportion.", "The density takes Tc's mass number as 98.", "The formation energy leaves out zero-point energy, which matters with so much hydrogen.", "An organic compound can lie far above the hull and still keep, since its bonds change only over high barriers.", "A label such as H1 counts that element's sites, in the structure's order.", "The formation energy is relative to hcp Tc, H₂ molecules, graphite, O₂ molecules and Cl₂ molecules.", "Technetium has no stable isotope, so this crystal is radioactive.", "Its gap is called direct or indirect in the zone of the magnetic cell, which is twice as large as the crystal's primitive cell and folds its bands.", "Without a U, the gap in r²SCAN+rVV10 of a compound with moments on an open d shell can be several times too narrow.", "r²SCAN+rVV10 can choose the wrong magnetic order, or give one to a crystal that really has none."], "structure": {"cell": {"a": 6.096, "b": 6.379, "c": 8.077, "alpha": 111.21, "beta": 97, "gamma": 108.58}, "sites": [["Tc", "2i", 0.1638, 0.0239, 0.4586], ["H", "2i", 0.2379, 0.7792, -0.031], ["H", "2i", 0.5219, 0.7583, 0.9555], ["H", "2i", 0.3416, 0.6225, 0.0777], ["C", "2i", 0.2158, 0.432, 0.7895], ["C", "2i", 0.3398, 0.6641, 0.9578], ["O", "2i", 0.0068, 0.6922, 0.2401], ["O", "2i", 0.3324, 0.3535, 0.6783], ["Cl", "2i", 0.135, 0.2025, 0.2613], ["Cl", "2i", 0.355, 0.8554, 0.6101]], "relaxed_in": "r²SCAN+rVV10", "before_relaxation": {"source": "a measured one from the Crystallography Open Database", "space_group": "P-1", "cell": {"a": 6.03, "b": 6.51, "c": 8.307, "alpha": 112.08, "beta": 96.67, "gamma": 108.79}, "sites": [["Tc", "2i", 0.1671, 0.0258, 0.461], ["H", "2i", 0.2157, 0.6942, 0.0143], ["H", "2i", 0.404, 0.7944, 0.914], ["H", "2i", 0.4654, 0.6563, 0.0253], ["C", "2i", 0.2136, 0.4299, 0.783], ["C", "2i", 0.3351, 0.6637, 0.9482], ["O", "2i", 0.0134, 0.6963, 0.2475], ["O", "2i", 0.3339, 0.3533, 0.6764], ["Cl", "2i", 0.1326, 0.1974, 0.2691], ["Cl", "2i", 0.3608, 0.8664, 0.6125]]}}, "values": {"formation_energy_eV_per_atom": -0.805, "energy_above_hull_meV_per_atom": 75, "cohesive_energy_eV_per_atom": 4.55, "band_gap_eV": 1.63, "gap_is_direct": false, "least_direct_gap_eV": 1.65, "density_g_per_cm3": 2.83, "volume_Å3_per_atom": 13.37, "magnetic_order": "antiferromagnetic", "kind_of_order_is_decided_in_this_method": true, "net_moment_μB_per_formula_unit": 0.0, "dimensions_of_bonding": 1, "is_polar": false, "nearest_neighbours_Å": {"H–C": 1.09, "C–O": 1.27, "Tc–O": 2.03, "Tc–Cl": 2.29}, "neighbours": {"Tc": "2 O at 2.03 Å, 1 Tc at 2.15 Å and 3 Cl (1 at 2.29, 1 at 2.33 and 1 at 2.96 Å) [2 more O at 2.96 to 2.99 Å]", "H1, H2 and H3": "1 C at 1.09 Å", "C1": "2 O at 1.27 Å (120° apart) and 1 C at 1.48 Å", "C2": "3 H at 1.09 Å and 1 C at 1.48 Å", "O1 and O2": "1 C at 1.27 Å and 1 Tc at 2.03 Å (C–O–Tc 118 to 119°)", "Cl1": "1 Tc at 2.29 Å", "Cl2": "2 Tc at 2.33 and 2.96 Å (104° apart)"}, "shortest_distances_of_other_pairs_Å": {"Tc–C": 2.86}, "lowest_mixture_of_other_formulas": [{"formula": "(H3O)Cl·2H2O", "space_group": "Cc", "share_of_atoms": 0.471, "formation_energy_eV_per_atom": -1.036, "structure_is_from": "the Materials Project"}, {"formula": "TcCl4", "space_group": "Pbca", "share_of_atoms": 0.196, "formation_energy_eV_per_atom": -1.039, "structure_is_from": "the Materials Project"}, {"formula": "C", "share_of_atoms": 0.188}, {"formula": "TcO2", "space_group": "Pbcn", "share_of_atoms": 0.107, "formation_energy_eV_per_atom": -1.719, "structure_is_by_analogy": true}, {"formula": "Tc2C", "space_group": "P6_3/mmc", "share_of_atoms": 0.037, "formation_energy_eV_per_atom": -0.105, "structure_is_by_analogy": true}], "energy_above_that_mixture_meV_per_atom": 75}, "measured": ["The calculation began from the structure of COD 4103493 (Poineau et al., Journal of the American Chemical Society, 2010, doi:10.1021/ja105730e).", "Measured: volume 13.77 Å³/atom (100 K, diffraction)."], "notes_on_the_results": {"notes": ["Through its 2 O and 3 Cl, Tc shares an edge with 1 Tc. That count leaves out C.", "The strongest bonds, judged by their lengths, form chains, and the shortest contact between those is H–O at 2.55 Å. Between atoms other than H it is C–O at 3.23 Å."]}, "run_times": {"relaxation_and_ground_state": ["r²SCAN+rVV10 single point, 57 runs: from 5 s (20 atoms, 80 k-points, light settings) to 27 s (20 atoms, 192 k-points, spin-polarised) on 16 vCPUs, summing to 13 min.", "r²SCAN+rVV10 relaxation, 26 runs: from 12 s (20 atoms, 160 k-points, 2 steps) to 48 s (20 atoms, 75 k-points, spin-polarised, 13 steps) on 16 vCPUs (AMD EPYC), summing to 12 min.", "r²SCAN+rVV10 single point with band energies, 3 runs (40 atoms, 80 k-points, spin-polarised): from 33 s (bands at 30 k-points) to 76 s (bands at 111 k-points) on 16 vCPUs (AMD EPYC), summing to 2.4 min.", "Together these used 7.4 vCPU-hours."]}}